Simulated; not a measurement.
{"property": "migration barrier, by several methods", "host": "BAs", "host_structure": "zinc-blende", "defect": "interstitial Hf", "charge": 0, "unpaired_electrons": 0, "definition": "The highest point of the lowest path that was found on which the guest can travel without end in at least one direction, counted from the defect's lowest form (a form is a relaxed local minimum), at a fixed charge and spin. As for diffusion in equilibrium, the path needn't pass through that form, though a guest that starts there has to get out of it first. The guest may take a host atom's site while that atom stays beside it (within 3.3 Å for the lowest form, unless the path has a lower one, and about 4.7 Å on the way, or 0.3 Å more in the larger cell). It leaves out the energy to form the defect, and any trapping at others. That path is r²SCAN's, for travel in all three dimensions. A rough first look in r²SCAN tried the charges +4, +3, +2, +1 and 0. This one was taken as the lowest of those over part of the gap. It needn't be the stable one at a given Fermi level.", "in_every_method": "The structures are r²SCAN's, in fixed supercells on the host's r²SCAN lattice, and the other methods' values are at those. A method shares the doubts of those that it builds on. There is no zero-point, thermal or spin–orbit term, and the two functionals have no added dispersion term. The values are for supercells with no spin polarisation, and a state with opposite moments on two parts of the defect can be lower.", "check_against_measurements": "Only the two functionals were set against measurements of anything like this defect. The search can miss a lower form or path, which no later method would mend, and a measured barrier can include trapping or be along a harder direction.", "methods": [{"method": "r²SCAN", "program": "dft", "how": "Plane-wave PAW DFT, on the host's r²SCAN lattice, with the supercell fixed and all atoms free. Forms were relaxed from many starts and joined by climbing-image elastic bands, in r²SCAN at 420 eV, in 64 sites with 2×2×2 k-points. The search then went on from its low forms and hops in 216 sites with one mean-value k-point. In all it took 257 relaxations and 255 bands in r²SCAN. r²SCAN's barrier is from single points on the deciding structures, at 520 eV with 2×2×2 k-points. Those runs were made earlier, and aren't among the times below.", "known_error": "It missed 10 loosely measured barriers of interstitials, most in nitrides, by 0.43 eV on average (at worst 1.15 too low).", "barrier_eV": 2.35}, {"method": "HSE06", "program": "dft", "how": "r²SCAN's value, plus the change from r²SCAN to HSE06 in self-consistent single points, in 64 sites at 520 eV with 2×2×2 k-points.", "known_error": "With its own structures it did about as well as r²SCAN on those.", "barrier_eV": 2.29}, {"method": "RPA+ on r²SCAN's orbitals", "program": "dft", "how": "r²SCAN's value, plus the change from r²SCAN to exact exchange with random-phase correlation and a local short-range correction, evaluated once on r²SCAN's orbitals. That is for the whole cell of 64 sites at 500 eV, without the cores' correlation, at the one k-point (½, ½, 0).", "known_error": "It wasn't checked on this sort of defect, and was no nearer than r²SCAN to other guests' measured barriers. Another k-point moved its change by up to 0.24 eV in a test with a small gap, and by 0.03 or less in four others.", "barrier_eV": 2.31, "each_run_with_its_scf": ["12.0 minutes on 32 vCPUs, with 18 GiB", "20.0 minutes on 32 vCPUs, with 18 GiB"]}, {"method": "RPA+ on HSE06's orbitals", "program": "dft", "how": "HSE06's value, plus the change from HSE06 to exact exchange with random-phase correlation and a local short-range correction, evaluated once on HSE06's orbitals. That is for the whole cell of 64 sites at 500 eV, without the cores' correlation, at the one k-point (½, ½, 0).", "known_error": "It wasn't checked on this sort of defect, and was no nearer than r²SCAN to other guests' measured barriers. Other k-points moved its change by up to 0.05 eV in five hops in Si and Ge.", "barrier_eV": 2.34, "each_run_with_its_scf": ["14.4 minutes on 32 vCPUs, with 22 GiB", "14.6 minutes on 32 vCPUs, with 22 GiB"]}, {"method": "CCSD(T) embedded in RPA+", "program": "dft", "how": "The value in RPA+ on HSE06's orbitals, plus the change when coupled cluster with singles, doubles and perturbative triples replaces it for 80 electrons on and around 1 Hf, 8 B and 3 As, in the same cell and at the same k-point. It keeps about 8 to 11 virtual natural orbitals for each occupied one, with an MP2 correction for more. The rest of the crystal stays in RPA+.", "known_error": "It wasn't checked on this sort of defect, and was no nearer than r²SCAN to other guests' measured barriers. A larger region or more virtual orbitals moved it by up to 0.03 eV in five simple closed-shell hops.", "doubts": ["Some of these results are doubtful; see the notes after them."], "barrier_eV": 2.28, "each_run_with_its_scf_and_rpa": ["86.2 minutes on 60 vCPUs, with 41 GiB", "64.8 minutes on 60 vCPUs, with 41 GiB"], "notes_on_the_results": {"doubts": ["The region's orbitals weren't clearly set apart from the rest in both structures, so the two regions may not be alike.", "The program warned of embedding_orbital_count_uncertain, as given below."]}}], "warnings_in_those_runs": {"correlation_precision": "With these settings, the correlated method runs partly below double precision.", "embedding_orbital_count_uncertain": "The ccsd_t region doesn't have a well-defined number of occupied orbitals, so its energy can jump between runs."}, "structures": {"about": "r²SCAN's places in the smaller cell, in Å, of the atoms near the change, at the minimum and then at the saddle, where like atoms are paired by nearness. The saddle needn't lie beside the minimum, so the arrows needn't show a single hop, and an atom's periodic image may be nearer to the guest than the place that is shown. A star marks CCSD(T)'s region.", "unit_cell_ang": [[4.784, 0.0, 0.0], [0.0, 4.784, 0.0], [0.0, 0.0, 4.784]], "supercell_ang": [[0.0, 0.0, 9.568], [9.568, 0.0, 0.0], [0.0, 9.568, 0.0]], "atoms": ["Hf* 0.00 0.00 0.00 → 0.81 1.35 0.75", "B* 1.37 1.37 1.04 → 2.69 1.20 -0.32", "As* 2.65 0.08 -0.08 → 2.18 -0.60 0.17", "As* 0.08 2.65 -0.08 → -0.50 2.96 -0.54", "B* 3.70 1.28 -1.28 → 3.84 1.43 -1.34", "B* 3.65 -1.18 1.18 → 3.68 -1.33 1.25", "B* 1.37 -1.04 -1.36 → 1.12 -1.39 -1.30", "B* 1.28 3.70 -1.28 → 1.28 3.69 -1.30", "As* 2.42 2.43 2.37 → 2.45 2.48 2.38", "B* -1.18 3.65 1.18 → -1.25 3.67 1.23", "B* -1.04 1.36 -1.36 → -1.24 1.19 -1.28", "B* -1.35 -1.35 1.35 → -1.18 -1.20 1.20", "As -0.11 -0.11 2.53 → -0.05 -0.10 2.57", "As 2.45 2.45 -2.45 → 2.45 2.47 -2.47", "As -0.11 -2.53 0.11 → -0.05 -2.46 -0.03", "As -2.53 -0.11 0.11 → -2.37 0.02 -0.01", "As 4.83 2.44 -0.03 → 4.90 2.53 -0.02", "As 0.08 0.08 -2.65 → 0.04 0.00 -2.41", "As 0.03 4.83 -2.44 → 0.04 4.86 -2.47", "As -2.40 4.80 -0.02 → -2.43 4.87 0.01", "As -2.38 2.42 -2.42 → -2.43 2.40 -2.49", "As 2.41 -2.36 2.36 → 2.42 -2.45 2.44", "B 3.61 3.61 1.17 → 3.66 3.66 1.20", "B -1.21 5.97 -1.22 → -1.21 5.97 -1.22", "B -3.56 3.61 -1.21 → -3.52 3.67 -1.23", "As 4.80 -2.40 -0.02 → 4.83 -2.39 -0.03", "As 4.83 0.03 -2.44 → 4.82 0.04 -2.42", "As 2.44 4.83 -0.03 → 2.44 4.81 -0.02", "As 2.42 -2.37 -2.42 → 2.41 -2.42 -2.47", "B -1.17 3.61 -3.61 → -1.17 3.61 -3.62", "As 4.80 0.02 2.40 → 4.78 0.03 2.35", "As 0.02 4.80 2.40 → 0.02 4.80 2.39"]}, "run_times": ["r²SCAN single point, in the DFT code, 2 runs (65 atoms): 23 to 24 s each on 16 vCPUs (AMD EPYC).", "HSE06 single point, in the DFT code, 2 runs (65 atoms): 69 to 79 s each on 16 vCPUs (AMD EPYC).", "RPA+ single point on r²SCAN's orbitals, in the DFT code, 2 runs (65 atoms): 724 to 1,203 s each on 32 vCPUs (AMD EPYC, Intel Xeon).", "RPA+ single point on HSE06's orbitals, in the DFT code, 2 runs (65 atoms): 864 to 876 s each on 32 vCPUs (AMD EPYC).", "CCSD(T) within RPA+ single point on HSE06's orbitals, in the DFT code, 2 runs (65 atoms): 3,890 to 5,176 s each on 60 vCPUs (Intel Xeon)."]}